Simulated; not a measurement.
{"formula": "K3NaP2O7", "space_group": "C222_1", "property": "relaxed structure and formation energy", "method": {"name": "r²SCAN", "program": "dft", "known_error": "On oxides and halides in our tests, it missed measured formation enthalpies by 0.07 eV per atom and volumes by 1% on average. Its competing phases and elements may have used any of our builds. Put on one zero, their energies agreed within 0.13 meV per atom in nine of ten, but about one magnetic run in fifty ended in another state."}, "notes": ["A learned potential took the relaxation's first steps, and DFT finished it. No distortion of lower symmetry was looked for, except any that an order of spins or orbitals brings, so the crystal may be unstable against one.", "The hull is built from a list of measured and predicted phases of these elements, in the same method. Most of those were relaxed by a learned potential and then loosely by DFT, which in a few left the potential's cell as it was.", "A label such as K1 counts that element's sites, in the structure's order.", "The formation energy is relative to bcc K, bcc Na, black P (measured enthalpies usually start from red P or else from white P, which lies higher) and O₂ molecules.", "Our list of phases has no other structure of this formula, so none was compared.", "The gap in r²SCAN is typically 20 to 30% too narrow, by our tests."], "values": {"formation_energy_eV_per_atom": -2.443, "energy_above_hull_meV_per_atom": 0, "cohesive_energy_eV_per_atom": 4.77, "band_gap_eV": 5.32, "gap_is_direct": false, "least_direct_gap_eV": 5.34, "density_g_per_cm3": 2.58, "volume_Å3_per_atom": 15.54, "magnetic_order": "none", "dimensions_of_bonding": 3, "is_polar": false, "nearest_neighbours_Å": {"P–O": 1.52, "Na–O": 2.23, "K–O": 2.68}, "neighbours": {"K1": "6 O (2 at 2.71, 2 at 2.74 and 2 at 2.90 Å) [2 more O at 3.55 Å]", "K2": "7 O at 2.68 to 3.33 Å [1 more O at 3.46 Å]", "Na": "4 O at 2.23 Å [NaO₄, with angles of 85, 103, 114 and 128°]", "P": "4 O (2 at 1.52, 1 at 1.53 and 1 at 1.65 Å)", "O1": "2 P at 1.65 Å (134° apart) and 2 K at 3.33 Å", "O2": "1 P at 1.52 Å and 3 K (1 at 2.69, 1 at 2.70 and 1 at 2.74 Å)", "O3 and O4": "1 P at 1.52 to 1.53 Å, 1 Na at 2.23 Å and 3 K at 2.68 to 3.18 Å"}, "shortest_distances_of_other_pairs_Å": {"K–Na": 3.39, "K–P": 3.4, "K–K": 3.65}, "lowest_mixture_of_other_formulas": [{"formula": "K4P2O7", "space_group": "C2", "share_of_atoms": 0.75, "formation_energy_eV_per_atom": -2.448, "structure_is_by_analogy": true}, {"formula": "Na4P2O7", "space_group": "P2_12_12_1", "share_of_atoms": 0.25, "formation_energy_eV_per_atom": -2.422, "structure_is_from": "the Materials Project"}], "energy_above_that_mixture_meV_per_atom": -1}, "structure": {"cell": {"a": 6.062, "b": 9.884, "c": 13.491}, "sites": [["K", "4a", 0.1169, 0, 0], ["K", "8c", 0.1002, 0.3442, 0.1144], ["Na", "4b", 0, 0.9956, 0.25], ["P", "8c", 0.1099, 0.3154, 0.8507], ["O", "4b", 0, 0.6189, 0.25], ["O", "8c", 0.0681, 0.3269, 0.5706], ["O", "8c", 0.1789, 0.1709, 0.8275], ["O", "8c", 0.1919, 0.0938, 0.3715]], "relaxed_in": "r²SCAN", "before_relaxation": {"source": "a guess, made by putting other elements into another crystal's structure, and relaxing or resizing it with learned potentials", "space_group": "C222_1", "cell": {"a": 6.084, "b": 9.855, "c": 13.475}, "sites": [["K", "4a", 0.1171, 0, 0], ["K", "8c", 0.1003, 0.3437, 0.1142], ["Na", "4b", 0, 0.9951, 0.25], ["P", "8c", 0.1101, 0.3161, 0.8509], ["O", "4b", 0, 0.6179, 0.25], ["O", "8c", 0.0678, 0.3287, 0.5705], ["O", "8c", 0.178, 0.1708, 0.8286], ["O", "8c", 0.1911, 0.0935, 0.3713]]}}, "notes_on_the_results": {"notes": ["Through its 4 O, Na shares corners with 4 P. Through its 4 O, P shares corners with 2 Na and 1 P (P–O–P 134°). That count leaves out K.", "The relaxed crystal is itself among the listed phases, one built by analogy with a form of K₃LiP₂O₇.", "No moments survive from a start with parallel spins.", "The band gap is indirect, from a point near k = (0.32, 0, 0) to Γ. The least direct gap lies at Γ. Here k is in the reciprocal axes of the conventional cell."]}, "run_times": {"relaxation_and_ground_state": ["The learned potential PET-MAD, first guess at the structure, which DFT may not use (26 atoms): 17 s on 4 vCPUs (AMD EPYC).", "r²SCAN single point (26 atoms, 24 k-points, spin-polarised): 33 s on 4 vCPUs (Intel Xeon).", "r²SCAN single point (26 atoms, 96 k-points): 10 s on 16 vCPUs (AMD EPYC).", "r²SCAN relaxation (26 atoms, 24 k-points, 5 steps): 13 s on 16 vCPUs (AMD EPYC).", "r²SCAN single point with band energies (26 atoms, 24 k-points, bands at 67 k-points): 33 s on 16 vCPUs (Intel Xeon).", "r²SCAN single point with band energies (26 atoms, 24 k-points, bands at 13 k-points): 33 s on 4 vCPUs (Intel Xeon).", "Together these used 20 vCPU-minutes."]}}